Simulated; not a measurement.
{"formula": "Hf3Ti3Sn", "space_group": "P6_3/m", "property": "orbital make-up of the electronic states", "method": {"name": "r²SCAN, with Löwdin's projections of the states", "program": "our DFT code", "known_error": "In our tests on 61 crystals, our DFT code and VASP agreed within 0.05 eV on a centre and 1 point on a share nine times in ten, but another choice of orbitals often changes a share by 10 to 60% of itself, and typically moves a centre by 0.1 eV, or by 0.3 for an early metal's d and 0.7 for a metal's p."}, "notes": ["Our DFT code projects the states on free atoms' orbitals, made orthogonal by Löwdin's method, and our own script averages over energy, so counts and shares are approximate.", "A shell's centre is the mean energy of the middle 80% of its filled states, over all its element's atoms, and its marks are the means around their 10% and 90% points. Its count includes its share of the bonds, so a formally empty shell has one too.", "Energies are from the Fermi level, and states are counted down to −17 eV. A shell may have gaps between its marks, so its centre is a mean and needn't be a level. Weight in a distant band can pull a mark far out, and the centre too.", "Densities of states are of both spins, and are converged to about 5%, except beside narrow peaks and in dips. Those at the Fermi level are averaged over about 0.1 eV, so beside a steep edge they take in its tail.", "The rest of the states lies in shells that aren't named, such as most elements' outer s, or in no orbital, as between the atoms. Most metals' empty p shells aren't projected on, so their neighbours' counts and shares take in part of that weight.", "These states are calculated without spin–orbit coupling, which would split Hf 5d and Sn 5p."], "caution": "The crystal's structure or ground state is in some doubt; see the notes after the results.", "structure": {"cell": {"a": 8.237, "c": 4.755}, "sites": [["Hf", "6h", 0.0873, 0.2586, 0.25], ["Ti", "6h", 0.5074, 0.4127, 0.25], ["Sn", "2c", "1/3", "2/3", 0.25]], "relaxed_in": "r²SCAN", "starting_structure": "a calculated one from the Alexandria database"}, "values": {"filled_shells": {"Hf 5d": {"electrons_per_atom": 3.1, "centre_eV": -1.53, "lower_mark_eV": -3.4, "upper_mark_eV": -0.3}, "Ti 3d": {"electrons_per_atom": 2.9, "centre_eV": -1.11, "lower_mark_eV": -3.2, "upper_mark_eV": -0.2}, "Sn 5s": {"electrons_per_atom": 1.3, "centre_eV": -8.32, "lower_mark_eV": -8.9, "upper_mark_eV": -5.4}, "Sn 5p": {"electrons_per_atom": 3.2, "centre_eV": -3.17, "lower_mark_eV": -4.7, "upper_mark_eV": -1.1}}, "states_at_the_fermi_level_per_eV_per_atom": 0.79, "mean_states_per_eV_per_atom_in_ranges_from_the_fermi_level": {"−1.5 to 0 eV": 1.2, "−0.3 to 0 eV": 1.0, "0 to 0.3 eV": 0.61, "0 to 1.5 eV": 1.0}, "shares_at_the_fermi_level_percent": {"Ti 3d": 52, "Hf 5d": 37, "Sn 5p": 1, "the rest": 9}, "states_at_the_fermi_level_per_eV_per_atom_of_its_element": {"Hf 5d": 0.69, "Ti 3d": 0.97, "Sn 5s": 0.009, "Sn 5p": 0.083}}, "ground_state": {"method": "r²SCAN", "program": "our DFT code", "energy_above_hull_meV_per_atom": 75, "magnetic_order": "ferrimagnetic", "kind_of_order_is_decided_in_this_method": false}, "notes_on_the_results": {"notes": ["Within 1.5 eV of the Fermi level the density of states, per eV and atom and averaged over about 0.1 eV, is highest (1.79) at +0.95 eV. Within 1.5 eV of the Fermi level it is lowest (0.55) at +0.25 eV.", "The remaining notes are on the crystal's structure and ground state.", "The magnetic order is undecided, since the lowest states are too close to rank with confidence. Only some starts reach its moments, and DFT often gives such a metal moments that the real one lacks, so this one's may not be real."]}, "run_times": {"this_property": ["Our DFT code, r²SCAN single point with density of states (14 atoms, 200 k-points, 1,134-point k-mesh for the density of states, spin-polarised): 6.4 min on 16 vCPUs (Intel Xeon)."]}}